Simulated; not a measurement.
{"formula": "YCu2GaGe", "space_group": "P4/nmm", "property": "optical response and colour of a metal", "method": {"name": "r²SCAN", "program": "dft", "known_error": "In our tests on 21 metals, its reflectance near 633 nm missed the measured one by 4 percentage points in the median, but by 19 to 28 in copper, TiN and AuAl₂, and in an earlier test by 38 in VN."}, "notes": ["The spectrum is that of independent particles, without local fields or spin–orbit coupling. The free electrons' damping isn't calculated, but taken as 0.1 eV. The transitions between bands are smeared by 0.1 eV, and their lifetimes, which would smooth peaks and dips, are left out.", "A reflectance is a flat surface's at normal incidence, and the colour is that of its mirror reflection in daylight. They and ε are means over polarisations. The film is free-standing and has that mean ε, and the sunlight is AM1.5G. The sphere is far smaller than the wavelength, and a value for a range is a mean over photon energy.", "r²SCAN puts the filled d bands of Cu too high, so any transitions from them begin too low, in a true metal by some tenths of an eV.", "The lowest plasmon is taken as the first energy at which ε₁ rises through zero with an ε₂ under 2, or under 5 if that zero is sharp. The strongest peak of energy loss can lie far higher. Over 8 eV ε₁ often grazes zero, so the plasmon can be many eV wide, and another zero could have counted. Its energy hasn't been tested against measurement."], "values": {"unscreened_plasma_energy_of_free_electrons_eV": 5.49, "least_unscreened_plasma_energy_over_polarisations_eV": 5.2, "polarisation_of_plasmon_and_onset": "none, as they are those of the mean ε", "lowest_plasmon_eV": 14.9, "interband_onset_eV": null, "reflectance_percent": {"450 nm": 45, "550 nm": 48, "633 nm": 46, "650 nm": 46}, "permittivity_at_633_nm": {"ε1": 0.98, "ε2": 13}, "interband_ε2": {"0.5 eV": 58, "0.75 eV": 33, "1 eV": 25, "1.25 eV": 18, "1.5 eV": 12, "2 eV": 13, "3 eV": 12, "5 eV": 8.0}, "colour_CIELAB": {"L*": 74, "a*": 0, "b*": 2, "C*": 2}, "sunlight_absorbed_by_an_opaque_piece_percent": 40, "daylight_through_a_10_nm_film_percent": 32, "width_of_hyperbolic_range_eV": 0.0, "absorption_of_a_small_sphere_in_water_um2_per_um3": {"400 to 700 nm": 19, "700 to 1350 nm": 7.4}, "mean_interband_ε2_from_800_to_2500_nm": 26}, "structure": {"origin_choice": 2, "cell": {"a": 4.036, "c": 10.206}, "sites": [["Y", "2c", 0.25, 0.25, 0.2437], ["Cu", "2a", 0.75, 0.25, 0], ["Cu", "2c", 0.25, 0.25, 0.6364], ["Ga", "2b", 0.75, 0.25, 0.5], ["Ge", "2c", 0.25, 0.25, 0.8659]], "relaxed_in": "r²SCAN", "starting_structure": "a guess, made by putting other elements into another crystal's structure, and relaxing or resizing it with learned potentials"}, "ground_state": {"method": "r²SCAN", "program": "dft", "energy_above_hull_meV_per_atom": 0, "magnetic_order": "none"}, "notes_on_the_results": {"notes": ["The free electrons' plasma energy is 5.49 eV (5.6 across c and 5.2 along c). The mean ε₁ first rises through zero at 1.87 eV, but with an ε₂ of 12 that is too damped to count as a plasmon. The lowest zero that is sharp, or has little loss, is the plasmon at 14.90 eV.", "Up to 8 eV, the mean ε₂ of the transitions between bands has a local peak of 15 at 2.1 eV. It is already over 1 at 0.3 eV, the lowest energy that is looked at, so no onset is given. A clear window, in which it stays under 1 just above the plasmon, is looked for only where the plasmon lies under 5 eV.", "At 633 nm, by axis, ε is 2.0 + 15i across c and −1.1 + 9.6i along c. Depending on the polarisation, it reflects 46% across c and 44% along c, a contrast of 2 points.", "Between 0.5 and 5 eV, a small sphere of it in water absorbs with its most prominent peak at 1.77 eV, where its cross-section for each volume is 17 μm² per μm³ and ε is −5.0 + 7.7i for the polarisation that absorbs most. By 5 eV that cross-section has risen further, to 67. The sphere's plasmon needs ε₁ near −3.5 and a small ε₂.", "From 2.68 eV to 3.04 eV, ε₁ is negative for one polarisation and positive for another, and that is the widest of several such stretches. But to count as hyperbolic it has to be larger in size than ε₂ in both, and no such range is 0.05 eV wide. Within that stretch it comes nearest at 2.92 eV, where ε is −0.38 + 12i across c and 2.5 + 12i along c."]}, "run_times": {"this_property": ["r²SCAN single point with independent-particle optics (10 atoms, 384 k-points, 192-point k-mesh for the optics, 138 bands, k·p interpolation between the k-points): 77 s on 4 vCPUs (AMD EPYC)."]}}